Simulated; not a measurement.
{"formula": "Cs3TlV2Cl9", "space_group": "C2/m", "property": "Bader charges", "method": {"name": "r²SCAN+U+rVV10 (U = 1 eV on V), with Bader's analysis of the density", "program": "our DFT code", "known_error": "In our tests on over 100 crystals, our DFT code's and VASP's mean charges of an element differed by 0.01 e in the median, and by about 0.3 e at most, in perchlorates, where our DFT code's match a calculation with all the electrons."}, "notes": ["A Bader charge is not an oxidation state: in a salt it's usually smaller, and in an alloy it also counts how the atoms share the space.", "Our own script averages the atoms' charges, and gives any maximum of the density on a bond between two like atoms of a non-metal or metalloid to those atoms.", "The values leave out spin–orbit coupling.", "The remaining notes are on the crystal's structure and ground state.", "In our tests on five chlorides and bromides, the gap in r²SCAN with a U was up to 1.5 eV too narrow.", "r²SCAN+U+rVV10 can choose the wrong magnetic order, or give one to a crystal that really has none.", "With a U, an order of the d orbitals can distort a crystal far more than it really does."], "structure": {"cell": {"a": 12.593, "b": 7.352, "c": 9.339, "beta": 90.4}, "sites": [["Cs", "2a", 0, 0, 0], ["Cs", "4i", 0.3321, 0, 0.3369], ["Tl", "2c", 0, 0, 0.5], ["V", "4i", 0.3355, 0, 0.852], ["Cl", "2b", 0, 0.5, 0], ["Cl", "4e", 0.25, 0.25, 0], ["Cl", "4i", 0.1813, 0, 0.7044], ["Cl", "8j", 0.0889, 0.2703, 0.297]], "relaxed_in": "r²SCAN+U+rVV10 (U = 1 eV on V)", "starting_structure": "a calculated one from the Alexandria database"}, "values": {"mean_charges_e": {"Cs": 0.88, "Tl": 0.75, "V": 1.64, "Cl": -0.74}, "mean_basin_volumes_Å3": {"Cs": 37.6, "Tl": 27.5, "V": 10.4, "Cl": 30.1}}, "ground_state": {"method": "r²SCAN+U+rVV10", "program": "our DFT code", "energy_above_hull_meV_per_atom": 49, "magnetic_order": "antiferromagnetic"}, "notes_on_the_results": {"notes": ["The remaining notes are on the crystal's structure and ground state.", "The crystal's relaxation began in space group P-3m1 with 15 atoms in the primitive cell, and didn't keep that symmetry."]}, "run_times": {"this_property": ["Our DFT code, r²SCAN+U+rVV10 single point with Bader charges (30 atoms, 144 k-points, spin-polarised): 2.7 min on 16 vCPUs (Intel Xeon)."]}}